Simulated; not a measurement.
{"material": "Ag(001) on Ti-ended Ti₂AlC(0001) (211 MAX structure)", "family": "metal films on conducting carbides and nitrides", "design": {"metal": "Ag(001)", "substrate": "Ti2AlC(0001):Ti"}, "interface": "Ag(001) on Ti-ended Ti₂AlC(0001) (211 MAX structure)", "metal_structure": "fcc", "model": "A clean film on a clean face, at 0 K. It is strained to a common cell with at least six of its atoms to a layer, and never to a smaller one or a multiple of that, even where the two lattices match, so it usually meets the face at many different sites. The work of adhesion is the work to part them, or twice the metal's surface energy if that is less. The contact angle follows from it by the Young–Dupré equation.", "method": "r²SCAN+rVV10 with PAW at 450 eV, in the DFT code. The learned potential PET-MAD searched for the face's reconstruction and the film's placing, and DFT relaxed the lowest that it found, with the ceramic's lower half held and the film's outer layers rigid. There is no dipole correction. Each material's crystal and surface energy, and an insulator's band edges, were calculated once beforehand, and aren't among this design's timed runs.", "check_against_measurements": {"summary": "The work of adhesion was compared with published wetting, mostly read at second hand (Samsonov 1980, Xiao 1996, Nicholas 1998, Frage 2002, and others). Nearly all is of liquid drops, whose works were divided by 0.78, the median ratio of the liquids' measured tensions to the calculated surface energies. Only six pairs on these crystals were scored, too few for a verdict. Changes between Ag, Cu, Co and Ni on TiN were 0.89 J/m² off, against 1.68 for predicting none. The one change of substrate was 2.7 J/m² off, against a single doubtful angle for Co on ZrN, so the least change is supported only for a change of metal. On TiN and TiC, Ag, Cu, Co and Sn came out 0.5 to 1.2 J/m² too high. Pairs that reacted in the laboratory or were disputed were left out, though some are allowed here, such as Co on TiC. The angle was not scored, and the height is unchecked. Those six are all on the rock salt structure. Two that were found later, Cu on Mo₂C and Ag on Ti₂SnC, were missed by 0.1 and 0.2 J/m². The second was calculated to wet fully, so its value is just twice silver's surface energy. The other structures are unchecked, as are films of Sb, Bi and compounds.", "properties": {"work of adhesion": {"bar": "missed, with an error in a change of 1.30 J/m² where at most 0.45 was allowed, on 4 independent changes where 8 were needed", "least_change_taken_as_resolved": "1.5 J/m²"}}}, "warnings": ["This face's ending names its highest atoms, or an ionic crystal's highest cation, which needn't make up its whole outer plane."], "caution": "Some of these results are doubtful; see the notes after them.", "work_of_adhesion_J_per_m2": 2.59, "work_to_part_J_per_m2": 3.1, "work_to_part_before_sides_relax_J_per_m2": 3.22, "work_to_part_by_PET_MAD_J_per_m2": 2.89, "given_back_as_sides_relax_J_per_m2": {"film": 0.09, "ceramic": 0.02}, "contact_angle_degrees": 0, "metal_surface_energy_J_per_m2": 1.29, "ceramic_surface_energy_mean_of_both_faces_J_per_m2": 2.33, "first_layer_above_highest_ceramic_atom_angstrom": 2.3, "first_layer_to_nearest_ceramic_atom": {"Ag–Al": {"least_angstrom": 6.98, "mean_angstrom": 7.04, "film_atoms": 11, "film_atoms_near_the_least": 11, "near_means_within_angstrom": 0.35}, "Ag–Ti": {"least_angstrom": 2.62, "mean_angstrom": 2.72, "film_atoms": 11, "film_atoms_near_the_least": 11, "near_means_within_angstrom": 0.35}, "Ag–C": {"least_angstrom": 3.46, "mean_angstrom": 3.63, "film_atoms": 11, "film_atoms_near_the_least": 11, "near_means_within_angstrom": 0.35}}, "in_the_top_angstrom_of_a_cell_of_the_bare_face": "1 Ti", "area_angstrom2": 96.6, "film_principal_strains": [0.0582, -0.0003], "angle_as_laid_between_film_shortest_in_plane_bond_and_face_shortest_repeat_degrees": 13.9, "k_mesh": [3, 3, 1], "crystals": ["Ti₂AlC is indexed in P63/mmc, with a = 3.049 Å, c = 13.687 Å, as DFT relaxed it. It started from the Materials Project's entry mp-12990, which PET-MAD relaxed first."], "structure_relaxed_by_PET_MAD": {"cell_angstrom": [[-4.574, -7.923, 0.0], [10.673, -2.641, 0.0], [0.0, 0.0, 30.853]], "elements": ["Al", "Al", "Al", "Al", "Al", "Al", "Al", "Al", "Al", "Al", "Al", "Al", "Ti", "Ti", "Ti", "Ti", "Ti", "Ti", "Ti", "Ti", "Ti", "Ti", "Ti", "Ti", "C", "C", "C", "C", "C", "C", "C", "C", "C", "C", "C", "C", "Ti", "Ti", "Ti", "Ti", "Ti", "Ti", "Ti", "Ti", "Ti", "Ti", "Ti", "Ti", "Al", "Al", "Al", "Al", "Al", "Al", "Al", "Al", "Al", "Al", "Al", "Al", "Ti", "Ti", "Ti", "Ti", "Ti", "Ti", "Ti", "Ti", "Ti", "Ti", "Ti", "Ti", "C", "C", "C", "C", "C", "C", "C", "C", "C", "C", "C", "C", "Ti", "Ti", "Ti", "Ti", "Ti", "Ti", "Ti", "Ti", "Ti", "Ti", "Ti", "Ti", "Ag", "Ag", "Ag", "Ag", "Ag", "Ag", "Ag", "Ag", "Ag", "Ag", "Ag", "Ag", "Ag", "Ag", "Ag", "Ag", "Ag", "Ag", "Ag", "Ag", "Ag", "Ag", "Ag", "Ag", "Ag", "Ag", "Ag", "Ag", "Ag", "Ag", "Ag", "Ag", "Ag", "Ag", "Ag", "Ag", "Ag", "Ag", "Ag", "Ag", "Ag", "Ag", "Ag", "Ag"], "positions_angstrom": [[1.524, -6.162, 5.5], [-1.525, -6.162, 5.5], [6.098, -8.803, 5.5], [3.049, -3.521, 5.5], [-0.0, -3.521, 5.5], [7.623, -6.162, 5.5], [4.574, -6.162, 5.5], [-0.0, -8.803, 5.5], [1.524, -0.88, 5.5], [9.148, -3.521, 5.5], [6.098, -3.521, 5.5], [3.049, -8.803, 5.5], [3.049, -7.042, 7.73], [-0.001, -7.042, 7.73], [-3.05, -7.042, 7.73], [4.574, -4.402, 7.73], [1.524, -4.402, 7.73], [-1.525, -4.402, 7.73], [6.098, -7.042, 7.73], [6.098, -1.761, 7.73], [3.049, -1.761, 7.73], [-0.001, -1.761, 7.73], [7.623, -4.402, 7.73], [4.574, -9.683, 7.73], [4.574, -7.923, 8.892], [1.524, -7.923, 8.892], [-1.525, -7.923, 8.892], [6.098, -5.282, 8.892], [3.049, -5.282, 8.892], [-0.0, -5.282, 8.892], [7.623, -7.923, 8.892], [7.623, -2.641, 8.892], [4.574, -2.641, 8.892], [1.524, -2.641, 8.892], [9.148, -5.282, 8.892], [10.673, -2.641, 8.892], [1.525, -6.162, 10.03], [-1.525, -6.162, 10.03], [6.099, -8.803, 10.03], [3.049, -3.521, 10.03], [0.0, -3.521, 10.03], [7.624, -6.162, 10.03], [4.574, -6.162, 10.03], [0.0, -8.803, 10.03], [1.525, -0.88, 10.03], [9.148, -3.521, 10.03], [6.099, -3.521, 10.03], [3.049, -8.803, 10.03], [3.046, -7.038, 12.312], [0.001, -7.045, 12.312], [-3.046, -7.046, 12.302], [4.576, -4.393, 12.31], [1.528, -4.409, 12.31], [-1.53, -4.406, 12.305], [6.094, -7.034, 12.304], [6.095, -1.751, 12.313], [3.059, -1.763, 12.309], [-0.002, -1.771, 12.302], [7.613, -4.396, 12.305], [4.564, -9.68, 12.303], [1.525, -6.177, 14.601], [-1.53, -6.176, 14.584], [6.098, -8.803, 14.558], [3.057, -3.529, 14.591], [-0.003, -3.553, 14.577], [7.617, -6.158, 14.576], [4.578, -6.147, 14.583], [0.003, -8.796, 14.607], [1.528, -0.905, 14.568], [9.144, -3.538, 14.566], [6.1, -3.496, 14.594], [3.05, -8.797, 14.591], [4.593, -7.92, 15.727], [1.527, -7.922, 15.761], [-1.542, -7.927, 15.737], [6.104, -5.244, 15.739], [3.06, -5.289, 15.745], [-0.011, -5.311, 15.73], [7.606, -7.925, 15.722], [7.638, -2.627, 15.736], [4.575, -2.616, 15.756], [1.526, -2.677, 15.714], [9.143, -5.306, 15.716], [6.1, -10.603, 15.685], [3.087, -7.053, 16.874], [-0.028, -7.055, 16.925], [-3.107, -7.053, 16.83], [4.576, -4.358, 16.881], [1.522, -4.448, 16.875], [-1.552, -4.433, 16.866], [6.096, -6.992, 16.842], [6.123, -1.74, 16.924], [3.014, -1.756, 16.871], [0.002, -1.831, 16.838], [7.648, -4.376, 16.868], [4.629, -9.695, 16.83], [10.488, -11.962, 19.26], [1.649, -11.569, 19.221], [3.566, -9.403, 19.258], [5.932, -11.194, 19.218], [8.188, -13.694, 19.24], [10.282, -16.297, 19.223], [3.75, -13.66, 19.232], [5.983, -15.59, 19.237], [12.394, -9.871, 19.278], [1.684, -16.045, 19.231], [8.631, -9.796, 19.274], [10.457, -9.856, 21.362], [12.426, -12.057, 21.356], [4.01, -7.523, 21.327], [6.104, -9.654, 21.461], [8.201, -11.766, 21.279], [10.274, -14.022, 21.258], [3.844, -11.55, 21.231], [5.959, -13.59, 21.209], [8.066, -15.817, 21.273], [1.674, -13.578, 21.251], [3.782, -15.653, 21.274], [10.333, -11.922, 23.315], [1.739, -11.442, 23.315], [3.957, -9.522, 23.315], [6.036, -11.682, 23.315], [8.115, -13.843, 23.315], [10.194, -16.004, 23.315], [3.818, -13.603, 23.315], [5.897, -15.764, 23.315], [12.551, -10.002, 23.315], [1.6, -15.524, 23.315], [8.254, -9.762, 23.315], [10.402, -9.882, 25.353], [12.481, -12.042, 25.353], [4.026, -7.481, 25.353], [6.105, -9.642, 25.353], [8.184, -11.802, 25.353], [10.264, -13.963, 25.353], [3.888, -11.562, 25.353], [5.967, -13.723, 25.353], [8.046, -15.884, 25.353], [1.67, -13.483, 25.353], [3.749, -15.644, 25.353]]}, "structure_relaxed_by_DFT": {"cell_angstrom": [[-4.574, -7.923, 0.0], [10.673, -2.641, 0.0], [0.0, 0.0, 30.853]], "elements": ["Al", "Al", "Al", "Al", "Al", "Al", "Al", "Al", "Al", "Al", "Al", "Al", "Ti", "Ti", "Ti", "Ti", "Ti", "Ti", "Ti", "Ti", "Ti", "Ti", "Ti", "Ti", "C", "C", "C", "C", "C", "C", "C", "C", "C", "C", "C", "C", "Ti", "Ti", "Ti", "Ti", "Ti", "Ti", "Ti", "Ti", "Ti", "Ti", "Ti", "Ti", "Al", "Al", "Al", "Al", "Al", "Al", "Al", "Al", "Al", "Al", "Al", "Al", "Ti", "Ti", "Ti", "Ti", "Ti", "Ti", "Ti", "Ti", "Ti", "Ti", "Ti", "Ti", "C", "C", "C", "C", "C", "C", "C", "C", "C", "C", "C", "C", "Ti", "Ti", "Ti", "Ti", "Ti", "Ti", "Ti", "Ti", "Ti", "Ti", "Ti", "Ti", "Ag", "Ag", "Ag", "Ag", "Ag", "Ag", "Ag", "Ag", "Ag", "Ag", "Ag", "Ag", "Ag", "Ag", "Ag", "Ag", "Ag", "Ag", "Ag", "Ag", "Ag", "Ag", "Ag", "Ag", "Ag", "Ag", "Ag", "Ag", "Ag", "Ag", "Ag", "Ag", "Ag", "Ag", "Ag", "Ag", "Ag", "Ag", "Ag", "Ag", "Ag", "Ag", "Ag", "Ag"], "positions_angstrom": [[1.524, -6.162, 5.5], [-1.525, -6.162, 5.5], [6.098, -8.803, 5.5], [3.049, -3.521, 5.5], [-0.0, -3.521, 5.5], [7.623, -6.162, 5.5], [4.574, -6.162, 5.5], [-0.0, -8.803, 5.5], [1.524, -0.88, 5.5], [9.148, -3.521, 5.5], [6.098, -3.521, 5.5], [3.049, -8.803, 5.5], [3.049, -7.042, 7.73], [-0.001, -7.042, 7.73], [-3.05, -7.042, 7.73], [4.574, -4.402, 7.73], [1.524, -4.402, 7.73], [-1.525, -4.402, 7.73], [6.098, -7.042, 7.73], [6.098, -1.761, 7.73], [3.049, -1.761, 7.73], [-0.001, -1.761, 7.73], [7.623, -4.402, 7.73], [4.574, -9.683, 7.73], [4.574, -7.923, 8.892], [1.524, -7.923, 8.892], [-1.525, -7.923, 8.892], [6.098, -5.282, 8.892], [3.049, -5.282, 8.892], [-0.0, -5.282, 8.892], [7.623, -7.923, 8.892], [7.623, -2.641, 8.892], [4.574, -2.641, 8.892], [1.524, -2.641, 8.892], [9.148, -5.282, 8.892], [10.673, -2.641, 8.892], [1.525, -6.162, 10.03], [-1.525, -6.162, 10.03], [6.099, -8.803, 10.03], [3.049, -3.521, 10.03], [0.0, -3.521, 10.03], [7.624, -6.162, 10.03], [4.574, -6.162, 10.03], [0.0, -8.803, 10.03], [1.525, -0.88, 10.03], [9.148, -3.521, 10.03], [6.099, -3.521, 10.03], [3.049, -8.803, 10.03], [3.051, -7.037, 12.318], [0.002, -7.043, 12.32], [-3.044, -7.046, 12.309], [4.58, -4.39, 12.316], [1.532, -4.408, 12.317], [-1.53, -4.406, 12.312], [6.096, -7.035, 12.31], [6.098, -1.747, 12.32], [3.064, -1.761, 12.316], [-0.001, -1.769, 12.309], [7.613, -4.394, 12.311], [4.565, -9.68, 12.311], [1.526, -6.173, 14.602], [-1.528, -6.169, 14.588], [6.101, -8.793, 14.561], [3.058, -3.52, 14.591], [-0.002, -3.548, 14.577], [7.621, -6.147, 14.575], [4.581, -6.137, 14.582], [0.005, -8.789, 14.609], [1.529, -0.895, 14.571], [9.147, -3.527, 14.57], [6.103, -3.485, 14.596], [3.053, -8.79, 14.596], [4.596, -7.906, 15.743], [1.53, -7.914, 15.779], [-1.542, -7.918, 15.757], [6.105, -5.234, 15.752], [3.063, -5.278, 15.76], [-0.008, -5.304, 15.749], [7.61, -7.911, 15.739], [7.641, -2.617, 15.757], [4.576, -2.607, 15.772], [1.525, -2.668, 15.732], [9.146, -5.295, 15.734], [6.102, -10.591, 15.707], [3.091, -7.041, 16.877], [-0.022, -7.056, 16.924], [-3.106, -7.033, 16.836], [4.58, -4.348, 16.884], [1.523, -4.442, 16.871], [-1.546, -4.421, 16.866], [6.098, -6.976, 16.85], [6.122, -1.734, 16.928], [3.019, -1.749, 16.87], [0.003, -1.819, 16.839], [7.641, -4.368, 16.871], [4.632, -9.679, 16.837], [10.442, -11.954, 19.236], [1.647, -11.547, 19.196], [3.626, -9.459, 19.261], [6.003, -11.228, 19.203], [8.126, -13.678, 19.208], [10.25, -16.253, 19.208], [3.792, -13.641, 19.207], [5.99, -15.663, 19.205], [12.43, -9.946, 19.251], [1.631, -15.961, 19.244], [8.562, -9.79, 19.269], [10.452, -9.865, 21.3], [12.423, -12.068, 21.295], [4.014, -7.525, 21.273], [6.108, -9.655, 21.405], [8.196, -11.776, 21.248], [10.252, -14.012, 21.202], [3.86, -11.566, 21.196], [5.965, -13.639, 21.172], [8.07, -15.848, 21.211], [1.679, -13.566, 21.196], [3.784, -15.648, 21.228], [10.336, -11.928, 23.209], [1.742, -11.447, 23.209], [3.96, -9.527, 23.209], [6.039, -11.688, 23.209], [8.118, -13.848, 23.209], [10.197, -16.009, 23.209], [3.821, -13.608, 23.209], [5.9, -15.769, 23.209], [12.553, -10.007, 23.209], [1.603, -15.529, 23.209], [8.256, -9.767, 23.209], [10.405, -9.887, 25.247], [12.484, -12.048, 25.247], [4.029, -7.486, 25.247], [6.108, -9.647, 25.247], [8.187, -11.808, 25.247], [10.266, -13.968, 25.247], [3.89, -11.567, 25.247], [5.969, -13.728, 25.247], [8.049, -15.889, 25.247], [1.672, -13.488, 25.247], [3.752, -15.649, 25.247]]}, "work_of_adhesion_is_capped": "The calculated work to part is larger than the metal's own work of cohesion, so the work of adhesion is the latter. The work to part is the interface's, and a margin of under about 0.1 J/m² doesn't settle which would break first.", "notes_on_the_results": {"known_limit": "The work to part is the strained film's, while the metal's surface energy is the unstrained one. The contact angle, the cap on the work of adhesion and any interface energy therefore mix the two, and may be biased where the strain changes the film's area by over 5%, as it does in this cell. The size of that bias wasn't calculated. "}, "run_times": ["search of a film's placings with PET-MAD (140 atoms): 84 s on 16 vCPUs (AMD EPYC).", "r²SCAN+rVV10 relaxation of a slab, 5 runs (44 to 140 atoms): 37 to 328 s each on 16 vCPUs (AMD EPYC, Intel Xeon)."]}